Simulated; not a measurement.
{"formula": "NH4Y(C2O4)(SO4)·H2O", "space_group": "P2_1/c", "property": "point defect", "of": {"defect": "O vacancy", "site": ["O", "4e", 0.3499, 0.6076, 0.8038]}, "method": {"name": "r²SCAN+rVV10 supercell at one k-point, searched from several starting structures in PBEsol, corrected for its size, and set against HSE06's band edges", "program": "VASP 6.6.1, with our DFT code for the band edges and the permittivity, and pydefect 0.10.1 for the correction", "known_error": "Seven anion vacancies' levels were 0.6 eV from measured ones on average; formation energies were 0.5 eV off for Schottky and Frenkel pairs, nearly all in halides, and a like calculation of neutral oxygen vacancies was 0.8 eV off."}, "notes": ["The remaining notes are on the crystal's structure and ground state.", "The gap in r²SCAN+rVV10 is typically 20 to 30% too narrow, by our tests."], "caution": "Some of these results are doubtful; see the notes after them.", "values": {"stable_charges": null, "transition_levels": null, "formation_energy_with_fermi_level_at_valence_band_top_eV": null, "formation_energy_with_fermi_level_in_mid_gap_eV": null}, "structure": {"cell": {"a": 6.527, "b": 8.508, "c": 14.567, "beta": 113.03}, "sites": [["N", "4e", 0.0379, 0.156, 0.3061], ["H", "4e", 0.0403, 0.0309, 0.9253], ["H", "4e", 0.0349, 0.5932, 0.258], ["H", "4e", 0.0838, 0.6884, 0.1685], ["H", "4e", 0.1139, 0.2489, 0.7896], ["H", "4e", 0.1524, 0.086, 0.3586], ["H", "4e", 0.2771, 0.0277, 0.9242], ["Y", "4e", 0.3309, 0.244, 0.5875], ["C", "4e", 0.365, 0.531, 0.7334], ["C", "4e", 0.4138, 0.036, 0.7793], ["S", "4e", 0.2671, 0.6669, 0.0268], ["O", "4e", 0.0522, 0.7384, 0.963], ["O", "4e", 0.1844, 0.0832, 0.9528], ["O", "4e", 0.2155, 0.0523, 0.1711], ["O", "4e", 0.2558, 0.0051, 0.5062], ["O", "4e", 0.266, 0.1262, 0.7236], ["O", "4e", 0.3134, 0.6939, 0.1329], ["O", "4e", 0.3499, 0.6076, 0.8038], ["O", "4e", 0.3968, 0.5528, 0.3452], ["O", "4e", 0.4461, 0.7392, 1.0032]], "relaxed_in": "r²SCAN+rVV10", "starting_structure": "a calculated one from the Materials Project"}, "ground_state": {"method": "r²SCAN+rVV10", "program": "our DFT code", "energy_above_hull_meV_per_atom": 12, "magnetic_order": "none"}, "notes_on_the_results": {"notes": ["Charges from +4 to −2 were calculated, in a supercell of 160 atoms whose images lie 10.7 Å apart. There, at one mean-value k-point, away from Γ, VASP relaxed 18 defect structures with PBEsol, and then, with r²SCAN+rVV10, the best at each charge that the defect held. A relaxation stops, often at its first step in the second functional, once it is predicted to gain under 4 meV more in the first or 8 meV in the second, and that gain is counted. One that runs out of steps may have up to 50 meV left. The size correction (after Kumagai and Oba) uses a static permittivity of 6.4 to 9.0 by axis. Of two sites it is on the one that is lowest at a charge of +2, by 0.07 eV in PBEsol. Its other charges were started only there, and on another site its levels may differ. Of the nine sites that O has, only three were calculated.", "The band edges are HSE06's, by our DFT code, 5.2 eV apart. Aligned by the mean electrostatic potential, HSE06's valence-band top lies 0.81 eV below r²SCAN+rVV10's, and its conduction-band bottom 0.52 eV above r²SCAN+rVV10's, whose gap is 3.89 eV with the supercell's settings. Unless it is said below, a deep level stays put while those edges move, so its depth changes by that edge's shift.", "The defect's levels aren't settled, since at a charge of +2 the whole cell rearranged. Started from the same rearrangement, the perfect supercell gains nothing that matters in PBEsol, so the rearrangement is the defect's own, and reaches too far for this cell.", "The study goes on without counting those runs of the defect, so none of the numbers below is settled. The perfect crystal itself may gain by the distortion that one of the defect's states sets off. As the Fermi level rises through the gap, the defect's charge goes from +2 to +1, then 0, then −1. (+2/+1) lies 1.37 eV above the valence-band top and 3.86 eV below the conduction-band bottom. (+1/0) lies 1.88 eV above the valence-band top and 3.35 eV below the conduction-band bottom. (0/−1) lies 4.42 eV above the valence-band top and 0.81 eV below the conduction-band bottom.", "At a charge of +2, one C atom nearby moves 1.1 Å away from the site, and then has 2 O at 1.21 to 1.37 Å. At a charge of +1, with one unpaired electron and 96% of the atoms' spin on one S and three O, one O atom nearby moves 2.6 Å, into the empty site (so that the vacancy is then on that atom's site), and then has 1 C at 1.26 Å. At a charge of 0, one O atom nearby moves 2.8 Å, into the empty site (so that the vacancy is then on that atom's site), and then has 1 C at 1.26 Å. At a charge of −1, with one unpaired electron and 83% of the atoms' spin on two C and three O, one O atom nearby moves 2.6 Å, into the empty site (so that the vacancy is then on that atom's site), and then has 1 C at 1.31 Å.", "Formation energy, not settled: 0.98 eV with the Fermi level in mid-gap (−2.26 eV at the valence-band top and 0.18 eV at the conduction-band bottom), with a chemical potential, counted from the element at 0 K, of −2.08 eV for O, in equilibrium with elemental C, solid CO₂ from the Materials Project, solid Y₂(CO₃)₃ (structure by analogy), solid NH₄HCO₃ from the Materials Project, solid Y₂(SO₄)₃·8H₂O from the Materials Project and solid NH₄Y(SO₄)₂·H₂O. By these energies the crystal can't form from H₂, N₂ and O₂ at 1000 K and 1 bar (−0.71 eV for H, −1.03 eV for N and −1.10 eV for O), so, of the growths that its competing phases allow, the one that needs the least of those gases is taken, whether or not it is the best. Where the energy is below zero, the defect would form until it had moved the Fermi level. These energies put the crystal 12 meV per atom above its competing phases of other formulas, which is within the functional's error, so it is taken as level with them, which narrows the chemical potentials' range or fixes them.", "At a charge of +1 the defect can capture an electron from the conduction-band bottom, which frees 3.35 eV. Its luminescence isn't settled, since its levels aren't, so these numbers are only for information. The atoms then move, by 3.3 amu^½ Å in mass-weighted distance, and give 1.79 eV to phonons, so the emission peaks at 1.56 eV. Of that relaxation, 0.31 eV is the correction for the cell's size, mostly for the ions' polarisation beyond it. The motion and its forces are only those within the cell. By the forces that set off that motion, the phonons' mean energy is 89 meV, and so the Huang–Rhys factor is 20. That makes the band 0.94 eV wide at half its height in the cold, and 0.97 eV at 300 K. The two states' parabolas cross 0.34 eV up, which is the classical barrier to capture without light. Any error in HSE06's gap passes into these energies.", "At a charge of +2 at least one starting structure didn't settle, or rearranged the whole cell, and is left out. It didn't settle on every site, so a lower one may have been missed.", "These further numbers aren't settled. Another state at a charge of +2 isn't counted, since the whole cell rearranged. If it is counted, then by r²SCAN+rVV10's own states, at +3, +2, +1, 0, −1 and −2, (+2/+1) lies 1.52 eV above the valence-band top.", "At a charge of +1, 0 and −1 the vacancy has moved from the site that is named to a neighbouring one, which may be of another kind. Only the nearest neighbours are listed, so longer bonds may be left out."]}, "run_times": {"this_property": ["Our DFT code, r²SCAN single point, 2 runs (80 atoms): 9 s (18 k-points) and 20 s (48 k-points) on 16 vCPUs (AMD EPYC).", "Our DFT code, r²SCAN single point with band energies, 3 runs (80 atoms): from 13 s (18 k-points, bands at 5 k-points) to 25 s (18 k-points, bands at 42 k-points) on 16 vCPUs (AMD EPYC), summing to 55 s.", "Our DFT code, HSE06 single point with band energies (80 atoms, 8 k-points, bands at 2 k-points): 2.9 min on 32 vCPUs (AMD EPYC).", "Our DFT code, r²SCAN DFPT Γ-point phonons, permittivity and Born charges with their ground state (80 atoms, 18 k-points, further k-points of its own for the field's response): 5.8 min on 16 vCPUs (AMD EPYC).", "pydefect, finite-size charge corrections, 26 runs: 2 to 4 s each on 4 vCPUs, summing to 78 s.", "Its runs, timed or not, include those on the perfect crystal, and any on an element, but not those behind its hull of competing phases."]}}